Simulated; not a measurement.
{"material": "amorphous In₅₄Zn₄₆ oxide", "family": "amorphous oxide semiconductors", "design": {"base": "Zn", "second": "In", "second_percent": 54, "third": null, "third_percent": 0, "fourth": null, "fourth_percent": 0}, "nominal_atomic_percent": {"In": 23.79, "O": 55.95, "Zn": 20.26}, "method": "One cell of this glass, which learned potentials quenched from the melt and DFT then relaxed. One cell's values scatter about the glass's. Springs kept the hot anions from pairing. So fast a quench leaves more disorder than a real glass has, and the composition may really crystallise or unmix. VASP then calculated the cells in r²SCAN+rVV10 at one k-point, without spin. A learned potential proposes how the ions follow a strain or a field, and directions in which it slides are pinned. That can leave one cell's modulus a fifth too high. The moduli are Voigt's averages, an upper bound. Neighbours are counted within 1.32 times the cation's usual distance to its three nearest anions, and their means are over the cations. The mean bond length averages each kind of bond's median. The formation energy is from the elements' crystals and molecules, with no correction. The electrons' responses are plain r²SCAN's. The spectrum is of independent electrons on a finer mesh, with the empty bands raised by HSE06's shift. Tauc's line is fitted where α is 30,000 to 200,000 per cm, and no gap is given where it ends well below the cells' lowest transitions. The index is at 633 nm, from ε∞ in a finite field, with that spectrum's dispersion.", "check_against_measurements": {"summary": "Against measurements on dense films and bulk glasses of oxides and oxynitrides, this method's mean error, and its root-mean-square error in a change, were: density 1% low and 5% (45 cases); Young's modulus 18% low and 21% (29 cases); index 1% high and 3% (34 cases); dielectric constant κ 3% low and 37% (76 cases); Tauc gap 13% low and 23% (31 cases, and 1 with no value). Over amorphous materials of all sorts, they were 1% high and 2% for 50 bond lengths, and 1% high and 13% for 53 coordination numbers. No formation energy or thermal conductivity was compared.", "properties": {"density": {"bar": "met", "least_change_taken_as_resolved": "12%"}, "Young's modulus": {"bar": "missed, with an error in a change of 21% (23% among films), against a bar of 11% and 64% for predicting no change", "least_change_taken_as_resolved": "26%"}, "refractive index": {"bar": "missed, with an error in a change of 4.1% among films, against a bar of 3.5% and 19% for predicting no change", "least_change_taken_as_resolved": "7%"}, "dielectric constant κ": {"bar": "missed, with an error in a change of 37% (45% among films), against a bar of 15% and 90% for predicting no change", "least_change_taken_as_resolved": "57%"}, "mean bond length": {"bar": "missed, with an error in a change of 2.7% among films, against a bar of 2% and 22% for predicting no change", "least_change_taken_as_resolved": "4%"}, "mean coordination number": {"bar": "missed, with an error in a change of 13% (15% among films), against a bar of 10% and 69% for predicting no change", "least_change_taken_as_resolved": "17%"}}}, "atoms_in_the_cell": {"In": 24, "O": 56, "Zn": 20}, "density_g_per_cm3": 6.377, "youngs_modulus_gpa": 91.18, "mean_coordination": 4.864, "mean_bond_length_angstrom": 2.088, "formation_energy_ev_per_atom": -1.674, "bulk_modulus_gpa": 95.158, "shear_modulus_gpa": 34.015, "failures": [], "structure_from_the_learned_potential": {"cubic_cell_side_angstrom": 10.919, "positions_angstrom": {"In": [[3.101, 5.678, 6.956], [6.398, 4.935, 8.646], [7.933, 2.064, 7.831], [8.385, 9.655, 5.63], [6.869, 5.987, 2.781], [3.638, 6.696, 10.686], [5.542, 10.474, 4.811], [0.603, 7.021, 9.599], [10.082, 1.468, 5.525], [0.863, 9.357, 3.897], [1.756, 1.77, 7.499], [7.25, 3.559, 0.681], [2.533, 9.019, 6.889], [4.257, 3.792, 1.795], [9.764, 4.182, 3.549], [9.945, 1.337, 10.876], [10.608, 6.772, 6.187], [10.402, 10.031, 8.341], [1.963, 4.111, 4.525], [4.958, 0.76, 1.391], [5.002, 2.963, 6.367], [2.207, 1.466, 10.556], [5.684, 7.939, 7.634], [9.39, 8.766, 1.037]], "O": [[8.305, 0.703, 6.278], [7.378, 10.064, 3.759], [6.661, 4.518, 4.246], [0.795, 5.041, 2.914], [6.394, 9.437, 6.362], [2.542, 7.869, 3.166], [1.279, 8.844, 8.545], [2.986, 2.803, 3.068], [6.667, 3.084, 9.643], [3.268, 1.082, 8.754], [6.931, 3.735, 6.914], [4.165, 9.247, 8.454], [7.588, 7.794, 1.47], [4.834, 10.196, 2.796], [10.24, 6.072, 8.188], [3.698, 5.159, 4.962], [7.854, 5.846, 10.012], [4.282, 4.199, 7.993], [7.072, 8.592, 9.251], [9.017, 10.835, 1.189], [1.332, 3.153, 9.022], [2.002, 0.107, 3.41], [3.932, 7.504, 6.364], [5.302, 1.658, 4.705], [3.148, 10.533, 0.504], [10.707, 8.253, 2.485], [1.931, 7.842, 0.311], [8.712, 2.244, 3.72], [9.888, 8.458, 9.957], [5.741, 5.097, 1.189], [9.867, 2.81, 7.203], [0.581, 0.177, 10.035], [5.219, 6.544, 9.34], [9.436, 8.535, 7.04], [0.799, 2.309, 1.002], [6.098, 2.398, 2.016], [0.143, 5.805, 0.339], [8.509, 4.881, 1.99], [5.874, 0.19, 10.51], [9.169, 3.194, 10.873], [3.616, 10.554, 5.875], [1.142, 5.087, 6.334], [2.868, 2.553, 5.936], [2.913, 4.816, 0.469], [0.348, 2.71, 4.271], [4.836, 8.198, 0.691], [5.713, 7.425, 3.686], [8.872, 0.52, 9.13], [1.08, 8.195, 5.613], [2.403, 6.1, 8.927], [7.147, 6.458, 7.26], [5.803, 1.414, 7.674], [4.033, 2.322, 0.228], [0.532, 0.277, 6.852], [9.319, 5.645, 5.01], [10.037, 10.509, 4.373]], "Zn": [[4.642, 9.594, 10.257], [3.21, 1.174, 4.533], [8.745, 0.383, 3.043], [3.943, 7.018, 4.323], [6.316, 8.844, 2.515], [1.088, 6.878, 2.057], [4.591, 10.914, 7.585], [1.776, 9.553, 10.347], [9.318, 5.202, 0.117], [10.894, 4.249, 7.855], [8.553, 7.282, 8.584], [6.606, 7.279, 10.72], [1.234, 1.716, 2.771], [1.058, 4.259, 1.065], [2.888, 4.214, 9.454], [3.373, 9.072, 1.95], [7.446, 10.356, 9.716], [7.563, 5.251, 5.786], [6.82, 2.636, 3.876], [5.137, 1.872, 9.49]]}}, "structure_relaxed_by_dft": {"cubic_cell_side_angstrom": 10.89, "positions_angstrom": {"In": [[3.09, 5.667, 6.952], [6.382, 4.918, 8.614], [7.909, 2.042, 7.803], [8.348, 9.611, 5.593], [6.883, 5.995, 2.786], [3.641, 6.69, 10.683], [5.519, 10.426, 4.783], [0.611, 7.004, 9.578], [10.072, 1.438, 5.5], [0.856, 9.309, 3.895], [1.742, 1.764, 7.48], [7.23, 3.574, 0.673], [2.515, 9.012, 6.871], [4.263, 3.81, 1.822], [9.747, 4.161, 3.534], [9.917, 1.341, 10.827], [10.572, 6.74, 6.174], [10.361, 10.004, 8.301], [1.966, 4.088, 4.521], [4.916, 0.795, 1.397], [4.989, 2.974, 6.324], [2.198, 1.473, 10.52], [5.659, 7.927, 7.628], [9.356, 8.731, 1.026]], "O": [[8.304, 0.678, 6.264], [7.347, 10.022, 3.727], [6.604, 4.511, 4.223], [0.801, 5.017, 2.918], [6.366, 9.421, 6.355], [2.53, 7.835, 3.169], [1.261, 8.808, 8.514], [2.984, 2.776, 3.055], [6.651, 3.078, 9.618], [3.266, 1.078, 8.726], [6.933, 3.721, 6.882], [4.136, 9.225, 8.445], [7.569, 7.756, 1.478], [4.798, 10.188, 2.786], [10.217, 6.048, 8.174], [3.715, 5.119, 4.966], [7.835, 5.822, 9.976], [4.28, 4.182, 7.974], [7.042, 8.579, 9.245], [8.966, 10.801, 1.148], [1.334, 3.138, 9.028], [1.999, 0.076, 3.383], [3.917, 7.486, 6.353], [5.295, 1.643, 4.689], [3.129, 10.53, 0.508], [10.677, 8.228, 2.466], [1.937, 7.839, 0.32], [8.698, 2.234, 3.701], [9.852, 8.427, 9.917], [5.733, 5.122, 1.189], [9.879, 2.756, 7.206], [0.575, 0.183, 9.983], [5.199, 6.525, 9.322], [9.403, 8.502, 7.009], [0.78, 2.294, 0.997], [6.084, 2.412, 2.004], [0.158, 5.797, 0.349], [8.501, 4.871, 1.985], [5.853, 0.212, 10.507], [9.148, 3.195, 10.833], [3.609, 10.519, 5.853], [1.138, 5.068, 6.316], [2.858, 2.543, 5.921], [2.912, 4.83, 0.508], [0.357, 2.688, 4.262], [4.833, 8.195, 0.717], [5.705, 7.425, 3.686], [8.848, 0.52, 9.099], [1.078, 8.153, 5.605], [2.403, 6.078, 8.922], [7.116, 6.45, 7.235], [5.792, 1.426, 7.637], [4.009, 2.361, 0.222], [0.563, 0.237, 6.81], [9.28, 5.646, 4.968], [10.008, 10.464, 4.342]], "Zn": [[4.631, 9.582, 10.243], [3.2, 1.161, 4.513], [8.711, 0.374, 3.011], [3.946, 6.994, 4.325], [6.247, 8.827, 2.447], [1.083, 6.842, 2.048], [4.61, 10.877, 7.565], [1.77, 9.539, 10.303], [9.308, 5.193, 0.101], [10.865, 4.228, 7.85], [8.534, 7.275, 8.564], [6.589, 7.243, 10.701], [1.224, 1.687, 2.758], [1.063, 4.236, 1.066], [2.905, 4.199, 9.456], [3.313, 9.081, 1.958], [7.434, 10.337, 9.75], [7.527, 5.245, 5.759], [6.809, 2.624, 3.866], [5.108, 1.887, 9.451]]}}, "run_times": ["melt and quench on the learned potential PET-MAD-S 1.6, 6 runs (100 to 102 atoms): 5,627 to 13,929 s each on 4 vCPUs (AMD EPYC, Intel Xeon).", "r²SCAN+rVV10 relaxation in VASP, 6 runs (100 to 102 atoms): 780 to 4,420 s each on 16 vCPUs (AMD EPYC, Intel Xeon).", "r²SCAN response to a field in VASP, 4 runs (100 to 102 atoms): 1,815 to 4,792 s each on 16 vCPUs (AMD EPYC, Intel Xeon).", "r²SCAN+rVV10 force constants in VASP, 4 runs (100 to 102 atoms): 1,551 to 2,079 s each on 16 vCPUs (AMD EPYC, Intel Xeon).", "r²SCAN+rVV10 elastic constants in VASP, 6 runs (100 to 102 atoms): 2,380 to 3,690 s each on 16 vCPUs (AMD EPYC, Intel Xeon).", "HSE06 levels in VASP, 4 runs (100 to 102 atoms): 286 to 624 s each on 16 vCPUs (AMD EPYC, Intel Xeon).", "r²SCAN optical spectrum in VASP, 4 runs (100 to 102 atoms): 1,448 to 2,830 s each on 16 vCPUs (AMD EPYC, Intel Xeon)."]}